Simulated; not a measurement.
{"material": "amorphous Ta₀.₇Dy₀.₃O₂.₂ on 4H-SiC", "family": "amorphous insulators on GaN and silicon carbide", "design": {"channel": "4H-SiC", "host": "Ta", "guest": "Dy", "share": 0.3, "nitrogen": 0}, "what": "one periodic stack of amorphous Ta₀.₇Dy₀.₃O₂.₂ and 4H-SiC(0001), with two interfaces", "formula": "Dy9Ta21C120H24O78Si120", "method": "Quenched from the melt with the learned potential PET-MAD, and partly relaxed in r²SCAN (our DFT code) with the channel's inner planes held. The barriers use this stack's line-up, HSE06 edges for the channel, and dielectric-dependent PBE0 edges for the vibrating glass. The channel is two mirrored halves, whose backs are capped with hydrogen and face each other across a gap.", "check_against_measurements": {"summary": "Barriers for holes were compared with 18 photoemission values from three groups, mostly of simple oxides on GaN. A change of insulator within one group's values was 0.63 eV off, against 1.03 eV for predicting no change, but among the metal oxides alone it was hardly better than predicting no change. Barriers for electrons failed the same check (1.6 eV off, no better than no change), and oxynitrides, the interface's own dipole and the other properties are unchecked.", "properties": {"barrier for holes": {"bar": "missed, with an error in a change of 0.63 eV, where 0.5 was allowed and predicting no change gives 1.03", "least_change_taken_as_resolved": "0.65 eV"}}, "failed": {"barrier for electrons": "an error in a change of 1.63 eV, against a bar of 0.50 and 1.60 for predicting no change"}}, "known_limit": "Against 12 measured cases on GaN and SiC, ten of this method's conduction edges were within about 0.8 eV, as often high as low. MgO's was about 3 eV too low, and that of an oxide of Al and Ti 1.5 eV too high. So a change in the barrier for electrons between insulators was no better than predicting none. Where our DFT code holds a lanthanide's 4f shell in the core, it uses pslibrary's PAW files with an added f projector. That projector was set by agreement with VASP, so a repeat in VASP isn't wholly independent.", "caveats": ["The learned potential treated Dy as Y. DFT has Dy with its 4f shell in the core, so the edges leave out any 4f levels.", "By our own rule, a cell is partly crystallised if its cations' strongest Bragg peak is over half a perfect crystal's. Glassy ones have 0.15 to 0.4 of it, and some lie between.", "The hybrid's gaps of these glasses can miss those of real films by about 2 eV either way. Silica's is 9.9 eV against a measured 8.9 (Afanas'ev and Stesmans, 2000), and MgO's barriers on GaN are 2.3 eV for holes and 0.1 for electrons, against a measured 1.2 and 2.8 (Supardan and colleagues, 2019)."], "quench_ps": 13.8, "partly_crystallised": false, "strongest_bragg_peak_of_the_cations": 0.382, "barriers_ev": {"electrons": 0.406, "holes": 2.294}, "r2scan_gap_at_one_k_point_ev": 2.345, "largest_force_left_ev_angstrom": 0.094, "structure_from_learned_potential": {"lattice_angstrom": [[9.228, 5.328, 0.0], [-9.228, 5.328, 0.0], [0.0, 0.0, 46.082]], "sites_fractional": [["Si", 0.998, 0.4995, 0.5947], ["Si", 0.1679, 0.8348, 0.5949], ["Si", 0.9996, 0.9995, 0.5946], ["Si", 0.1666, 0.3331, 0.5951], ["Si", 0.3332, 0.6648, 0.5949], ["Si", 0.3339, 0.1648, 0.5955], ["Si", 0.4976, 0.4984, 0.5953], ["Si", 0.667, 0.8331, 0.5945], ["Si", 0.4978, 0.9987, 0.596], ["Si", 0.6678, 0.3351, 0.5955], ["Si", 0.8338, 0.6671, 0.5942], ["Si", 0.8332, 0.165, 0.5956], ["C", 0.167, 0.6663, 0.5818], ["C", 0.3336, 1.0, 0.5808], ["C", 0.1682, 0.1678, 0.5815], ["C", 0.3328, 0.4988, 0.5811], ["C", 0.4993, 0.8325, 0.5818], ["C", 0.4998, 0.3334, 0.5819], ["C", 0.6651, 0.6647, 0.5814], ["C", 0.8322, 0.9988, 0.5808], ["C", 0.6657, 0.1666, 0.582], ["C", 0.8329, 0.5004, 0.5808], ["C", 0.0, 0.8323, 0.581], ["C", 0.0005, 0.3333, 0.5817], ["Si", 0.1668, 0.6667, 0.5404], ["Si", 0.3335, 0.0003, 0.5402], ["Si", 0.1671, 0.1671, 0.5404], ["Si", 0.3332, 0.4995, 0.5401], ["Si", 0.4999, 0.8334, 0.5405], ["Si", 0.4998, 0.3332, 0.5405], ["Si", 0.6662, 0.6661, 0.5402], ["Si", 0.8329, 0.9998, 0.5402], ["Si", 0.6662, 0.1666, 0.5407], ["Si", 0.8331, 0.4999, 0.54], ["Si", 0.0, 0.8331, 0.5401], ["Si", 0.0001, 0.3332, 0.5404], ["C", 0.1667, 0.5, 0.5265], ["C", 0.3333, 0.8333, 0.5265], ["C", 0.1667, 1.0, 0.5265], ["C", 0.3333, 0.3333, 0.5265], ["C", 0.5, 0.6667, 0.5265], ["C", 0.5, 0.1667, 0.5265], ["C", 0.6667, 0.5, 0.5265], ["C", 0.8333, 0.8333, 0.5265], ["C", 0.6667, 1.0, 0.5265], ["C", 0.8333, 0.3333, 0.5265], ["C", 0.0, 0.6667, 0.5265], ["C", 0.0, 0.1667, 0.5265], ["Si", 0.1667, 0.5, 0.4854], ["Si", 0.3333, 0.8333, 0.4854], ["Si", 0.1667, 1.0, 0.4854], ["Si", 0.3333, 0.3333, 0.4854], ["Si", 0.5, 0.6667, 0.4854], ["Si", 0.5, 0.1667, 0.4854], ["Si", 0.6667, 0.5, 0.4854], ["Si", 0.8333, 0.8333, 0.4854], ["Si", 0.6667, 1.0, 0.4854], ["Si", 0.8333, 0.3333, 0.4854], ["Si", 0.0, 0.6667, 0.4854], ["Si", 0.0, 0.1667, 0.4854], ["C", 0.1667, 0.6667, 0.4717], ["C", 0.3333, 0.0, 0.4717], ["C", 0.1667, 0.1667, 0.4717], ["C", 0.3333, 0.5, 0.4717], ["C", 0.5, 0.8333, 0.4717], ["C", 0.5, 0.3333, 0.4717], ["C", 0.6667, 0.6667, 0.4717], ["C", 0.8333, 0.0, 0.4717], ["C", 0.6667, 0.1667, 0.4717], ["C", 0.8333, 0.5, 0.4717], ["C", 0.0, 0.8333, 0.4717], ["C", 0.0, 0.3333, 0.4717], ["Si", 0.1667, 0.6667, 0.4308], ["Si", 0.3333, 0.0, 0.4308], ["Si", 0.1667, 0.1667, 0.4308], ["Si", 0.3333, 0.5, 0.4308], ["Si", 0.5, 0.8333, 0.4308], ["Si", 0.5, 0.3333, 0.4308], ["Si", 0.6667, 0.6667, 0.4308], ["Si", 0.8333, 0.0, 0.4308], ["Si", 0.6667, 0.1667, 0.4308], ["Si", 0.8333, 0.5, 0.4308], ["Si", 0.0, 0.8333, 0.4308], ["Si", 0.0, 0.3333, 0.4308], ["C", 1.0, 0.5, 0.4172], ["C", 0.1667, 0.8333, 0.4172], ["C", 0.0, 0.0, 0.4172], ["C", 0.1667, 0.3333, 0.4172], ["C", 0.3333, 0.6667, 0.4172], ["C", 0.3333, 0.1667, 0.4172], ["C", 0.5, 0.5, 0.4172], ["C", 0.6667, 0.8333, 0.4172], ["C", 0.5, 1.0, 0.4172], ["C", 0.6667, 0.3333, 0.4172], ["C", 0.8333, 0.6667, 0.4172], ["C", 0.8333, 0.1667, 0.4172], ["Si", 1.0, 0.5, 0.3761], ["Si", 0.1667, 0.8333, 0.3761], ["Si", 0.0, 0.0, 0.3761], ["Si", 0.1667, 0.3333, 0.3761], ["Si", 0.3333, 0.6667, 0.3761], ["Si", 0.3333, 0.1667, 0.3761], ["Si", 0.5, 0.5, 0.3761], ["Si", 0.6667, 0.8333, 0.3761], ["Si", 0.5, 1.0, 0.3761], ["Si", 0.6667, 0.3333, 0.3761], ["Si", 0.8333, 0.6667, 0.3761], ["Si", 0.8333, 0.1667, 0.3761], ["C", 0.1667, 0.6667, 0.3624], ["C", 0.3333, 0.0, 0.3624], ["C", 0.1667, 0.1667, 0.3624], ["C", 0.3333, 0.5, 0.3624], ["C", 0.5, 0.8333, 0.3624], ["C", 0.5, 0.3333, 0.3624], ["C", 0.6667, 0.6667, 0.3624], ["C", 0.8333, 0.0, 0.3624], ["C", 0.6667, 0.1667, 0.3624], ["C", 0.8333, 0.5, 0.3624], ["C", 0.0, 0.8333, 0.3624], ["C", 0.0, 0.3333, 0.3624], ["H", 0.1667, 0.6667, 0.3392], ["H", 0.3333, 0.0, 0.3392], ["H", 0.1667, 0.1667, 0.3392], ["H", 0.3333, 0.5, 0.3392], ["H", 0.5, 0.8333, 0.3392], ["H", 0.5, 0.3333, 0.3392], ["H", 0.6667, 0.6667, 0.3392], ["H", 0.8333, 0.0, 0.3392], ["H", 0.6667, 0.1667, 0.3392], ["H", 0.8333, 0.5, 0.3392], ["H", 0.0, 0.8333, 0.3392], ["H", 0.0, 0.3333, 0.3392], ["Si", 0.0037, 0.5062, 0.9997], ["Si", 0.1667, 0.838, 0.0005], ["Si", 0.9978, 0.0056, 0.9986], ["Si", 0.1746, 0.3345, 0.9972], ["Si", 0.335, 0.6775, 0.9992], ["Si", 0.335, 0.1684, 0.0013], ["Si", 0.5021, 0.504, 0.9995], ["Si", 0.6659, 0.8384, 0.0016], ["Si", 0.5038, 0.0064, 0.0023], ["Si", 0.6697, 0.3363, 0.9999], ["Si", 0.8298, 0.6705, 0.9997], ["Si", 0.8353, 0.1702, 0.9995], ["C", 0.1678, 0.6714, 0.0139], ["C", 0.334, 0.0021, 0.0143], ["C", 0.1666, 0.1681, 0.0134], ["C", 0.3349, 0.506, 0.0117], ["C", 0.5002, 0.8371, 0.0147], ["C", 0.502, 0.3376, 0.0135], ["C", 0.6653, 0.6701, 0.0141], ["C", 0.8334, 0.0038, 0.0139], ["C", 0.671, 0.1717, 0.0143], ["C", 0.8363, 0.5057, 0.0131], ["C", 0.9986, 0.8379, 0.0124], ["C", 0.0053, 0.3375, 0.0114], ["Si", 0.1668, 0.6672, 0.0547], ["Si", 0.3331, 0.0001, 0.055], ["Si", 0.1661, 0.1669, 0.0543], ["Si", 0.3333, 0.5009, 0.0537], ["Si", 0.4998, 0.8334, 0.0551], ["Si", 0.5004, 0.3344, 0.0545], ["Si", 0.6662, 0.6669, 0.0548], ["Si", 0.8335, 0.0008, 0.0547], ["Si", 0.6679, 0.1677, 0.0549], ["Si", 0.8341, 0.5012, 0.0543], ["Si", 0.9995, 0.8343, 0.0541], ["Si", 0.0014, 0.334, 0.0537], ["C", 0.1667, 0.5, 0.0682], ["C", 0.3333, 0.8333, 0.0682], ["C", 0.1667, 1.0, 0.0682], ["C", 0.3333, 0.3333, 0.0682], ["C", 0.5, 0.6667, 0.0682], ["C", 0.5, 0.1667, 0.0682], ["C", 0.6667, 0.5, 0.0682], ["C", 0.8333, 0.8333, 0.0682], ["C", 0.6667, 1.0, 0.0682], ["C", 0.8333, 0.3333, 0.0682], ["C", 0.0, 0.6667, 0.0682], ["C", 0.0, 0.1667, 0.0682], ["Si", 0.1667, 0.5, 0.1093], ["Si", 0.3333, 0.8333, 0.1093], ["Si", 0.1667, 1.0, 0.1093], ["Si", 0.3333, 0.3333, 0.1093], ["Si", 0.5, 0.6667, 0.1093], ["Si", 0.5, 0.1667, 0.1093], ["Si", 0.6667, 0.5, 0.1093], ["Si", 0.8333, 0.8333, 0.1093], ["Si", 0.6667, 1.0, 0.1093], ["Si", 0.8333, 0.3333, 0.1093], ["Si", 0.0, 0.6667, 0.1093], ["Si", 0.0, 0.1667, 0.1093], ["C", 0.1667, 0.6667, 0.123], ["C", 0.3333, 0.0, 0.123], ["C", 0.1667, 0.1667, 0.123], ["C", 0.3333, 0.5, 0.123], ["C", 0.5, 0.8333, 0.123], ["C", 0.5, 0.3333, 0.123], ["C", 0.6667, 0.6667, 0.123], ["C", 0.8333, 0.0, 0.123], ["C", 0.6667, 0.1667, 0.123], ["C", 0.8333, 0.5, 0.123], ["C", 0.0, 0.8333, 0.123], ["C", 0.0, 0.3333, 0.123], ["Si", 0.1667, 0.6667, 0.1639], ["Si", 0.3333, 0.0, 0.1639], ["Si", 0.1667, 0.1667, 0.1639], ["Si", 0.3333, 0.5, 0.1639], ["Si", 0.5, 0.8333, 0.1639], ["Si", 0.5, 0.3333, 0.1639], ["Si", 0.6667, 0.6667, 0.1639], ["Si", 0.8333, 0.0, 0.1639], ["Si", 0.6667, 0.1667, 0.1639], ["Si", 0.8333, 0.5, 0.1639], ["Si", 0.0, 0.8333, 0.1639], ["Si", 0.0, 0.3333, 0.1639], ["C", 1.0, 0.5, 0.1775], ["C", 0.1667, 0.8333, 0.1775], ["C", 0.0, 0.0, 0.1775], ["C", 0.1667, 0.3333, 0.1775], ["C", 0.3333, 0.6667, 0.1775], ["C", 0.3333, 0.1667, 0.1775], ["C", 0.5, 0.5, 0.1775], ["C", 0.6667, 0.8333, 0.1775], ["C", 0.5, 1.0, 0.1775], ["C", 0.6667, 0.3333, 0.1775], ["C", 0.8333, 0.6667, 0.1775], ["C", 0.8333, 0.1667, 0.1775], ["Si", 1.0, 0.5, 0.2186], ["Si", 0.1667, 0.8333, 0.2186], ["Si", 0.0, 0.0, 0.2186], ["Si", 0.1667, 0.3333, 0.2186], ["Si", 0.3333, 0.6667, 0.2186], ["Si", 0.3333, 0.1667, 0.2186], ["Si", 0.5, 0.5, 0.2186], ["Si", 0.6667, 0.8333, 0.2186], ["Si", 0.5, 1.0, 0.2186], ["Si", 0.6667, 0.3333, 0.2186], ["Si", 0.8333, 0.6667, 0.2186], ["Si", 0.8333, 0.1667, 0.2186], ["C", 0.1667, 0.6667, 0.2322], ["C", 0.3333, 0.0, 0.2322], ["C", 0.1667, 0.1667, 0.2322], ["C", 0.3333, 0.5, 0.2322], ["C", 0.5, 0.8333, 0.2322], ["C", 0.5, 0.3333, 0.2322], ["C", 0.6667, 0.6667, 0.2322], ["C", 0.8333, 0.0, 0.2322], ["C", 0.6667, 0.1667, 0.2322], ["C", 0.8333, 0.5, 0.2322], ["C", 0.0, 0.8333, 0.2322], ["C", 0.0, 0.3333, 0.2322], ["H", 0.1667, 0.6667, 0.2555], ["H", 0.3333, 0.0, 0.2555], ["H", 0.1667, 0.1667, 0.2555], ["H", 0.3333, 0.5, 0.2555], ["H", 0.5, 0.8333, 0.2555], ["H", 0.5, 0.3333, 0.2555], ["H", 0.6667, 0.6667, 0.2555], ["H", 0.8333, 0.0, 0.2555], ["H", 0.6667, 0.1667, 0.2555], ["H", 0.8333, 0.5, 0.2555], ["H", 0.0, 0.8333, 0.2555], ["H", 0.0, 0.3333, 0.2555], ["O", 0.0651, 0.2278, 0.8295], ["O", 0.4861, 0.127, 0.6761], ["Dy", 0.7393, 0.4135, 0.9235], ["Ta", 0.7151, 0.7191, 0.6591], ["O", 0.7872, 0.3435, 0.6805], ["Ta", 0.0948, 0.1614, 0.8684], ["O", 0.2029, 0.324, 0.9623], ["O", 0.347, 0.8917, 0.9163], ["O", 0.8833, 0.6617, 0.7783], ["O", 0.357, 0.4397, 0.9116], ["O", 0.8552, 0.8602, 0.6788], ["Ta", 0.5133, 0.6884, 0.7238], ["O", 0.8795, 0.136, 0.6883], ["O", 0.8357, 0.1623, 0.6302], ["O", 0.8149, 0.8553, 0.9187], ["O", 0.9713, 0.6527, 0.9166], ["O", 0.6693, 0.8205, 0.6302], ["O", 0.6512, 0.8767, 0.712], ["O", 0.0025, 0.0018, 0.6289], ["Ta", 0.5862, 0.2183, 0.7371], ["O", 0.1188, 0.8168, 0.8688], ["O", 0.1135, 0.5848, 0.8234], ["O", 0.8161, 0.3706, 0.8159], ["O", 0.53, 0.1849, 0.8494], ["O", 0.8422, 0.1648, 0.9639], ["Dy", 0.3783, 0.1584, 0.8083], ["O", 0.18, 0.847, 0.63], ["Ta", 0.2885, 0.2854, 0.7301], ["Ta", 0.5682, 0.5758, 0.8299], ["Ta", 0.2175, 0.769, 0.8425], ["O", 0.4866, 0.2712, 0.9158], ["O", 0.3379, 0.1684, 0.9662], ["O", 0.3313, 0.6432, 0.6306], ["Dy", 0.8892, 0.7524, 0.8825], ["O", 0.0194, 0.5267, 0.9636], ["O", 0.6319, 0.694, 0.7538], ["O", 0.9625, 0.9441, 0.7993], ["Ta", 0.3049, 0.9806, 0.66], ["Ta", 0.8131, 0.0618, 0.7252], ["O", 0.0837, 0.6174, 0.7414], ["O", 0.1776, 0.3436, 0.6318], ["O", 0.8598, 0.1882, 0.7569], ["Ta", 0.3438, 0.5773, 0.889], ["O", 0.5146, 0.6174, 0.8651], ["Dy", 0.9288, 0.4741, 0.7735], ["Dy", 0.3704, 0.0894, 0.8856], ["O", 0.2942, 0.8465, 0.6885], ["O", 0.8276, 0.6643, 0.6306], ["Ta", 0.1309, 0.6829, 0.9375], ["O", 0.489, 0.9921, 0.6313], ["Ta", 0.7002, 0.3721, 0.8444], ["O", 0.9629, 0.9738, 0.865], ["O", 0.7853, 0.3766, 0.8795], ["O", 0.2067, 0.525, 0.686], ["Ta", 0.8217, 0.7924, 0.7775], ["Ta", 0.6582, 0.6783, 0.9385], ["Ta", 0.8613, 0.5097, 0.6601], ["O", 0.4996, 0.1418, 0.7717], ["Ta", 0.1822, 0.6659, 0.7074], ["O", 0.2053, 0.5974, 0.9116], ["Dy", 0.0261, 0.1486, 0.7777], ["O", 0.3367, 0.7111, 0.9637], ["O", 0.7415, 0.5808, 0.8492], ["O", 0.8772, 0.947, 0.7477], ["O", 0.9828, 0.5019, 0.6299], ["O", 0.6572, 0.8391, 0.9654], ["O", 0.8016, 0.6709, 0.9644], ["O", 0.3679, 0.4795, 0.7338], ["O", 0.3656, 0.7265, 0.7305], ["O", 0.675, 0.3505, 0.6311], ["O", 0.301, 0.3342, 0.6807], ["Dy", 0.5029, 0.3288, 0.6652], ["O", 0.6799, 0.3358, 0.9655], ["O", 0.742, 0.3886, 0.7461], ["O", 0.3506, 0.74, 0.8626], ["O", 0.0889, 0.1902, 0.7253], ["O", 0.0979, 0.3922, 0.7847], ["O", 0.4562, 0.2694, 0.7182], ["O", 0.5109, 0.0065, 0.9672], ["O", 0.3056, 0.9288, 0.8198], ["O", 0.5129, 0.6342, 0.6808], ["O", 0.1991, 0.4195, 0.8657], ["O", 0.1601, 0.8311, 0.9649], ["O", 0.5073, 0.7166, 0.919], ["Ta", 0.4921, 0.8808, 0.9368], ["Ta", 0.319, 0.4994, 0.6575], ["O", 0.0137, 0.6326, 0.6844], ["O", 0.6864, 0.5782, 0.9092], ["O", 0.1921, 0.0327, 0.6806], ["O", 0.6735, 0.0123, 0.9202], ["Ta", 0.1725, 0.438, 0.8215], ["Dy", 0.6828, 0.1179, 0.6644], ["Dy", 0.0568, 0.1207, 0.667], ["O", 0.2691, 0.2212, 0.7696], ["O", 0.5426, 0.3926, 0.8179], ["O", 0.4867, 0.4964, 0.6319], ["O", 0.5113, 0.511, 0.9631], ["Ta", 0.8661, 0.0505, 0.9339], ["O", 0.9818, 0.1711, 0.9046], ["O", 0.7045, 0.5431, 0.6762], ["O", 0.9811, 0.0159, 0.9633], ["Ta", 0.3238, 0.2782, 0.9348], ["O", 0.3683, 0.5143, 0.8147], ["O", 0.2596, 0.16, 0.853], ["O", 0.6496, 0.1028, 0.7186], ["O", 0.3426, 0.1616, 0.6311], ["O", 0.2027, 0.1376, 0.9077], ["O", 0.6805, 0.7421, 0.8092]]}, "structure_after_r2scan": {"lattice_angstrom": [[9.228, 5.328, 0.0], [-9.228, 5.328, 0.0], [0.0, 0.0, 46.082]], "sites_fractional": [["Si", 0.9973, 0.4989, 0.5945], ["Si", 0.1676, 0.8341, 0.5948], ["Si", 0.9991, 0.9979, 0.5943], ["Si", 0.1654, 0.332, 0.5943], ["Si", 0.3321, 0.6638, 0.5946], ["Si", 0.3339, 0.1639, 0.5956], ["Si", 0.4966, 0.4971, 0.5949], ["Si", 0.667, 0.8318, 0.5948], ["Si", 0.4972, 0.9985, 0.5962], ["Si", 0.6672, 0.3335, 0.5958], ["Si", 0.8329, 0.6658, 0.5941], ["Si", 0.8338, 0.1643, 0.5952], ["C", 0.1663, 0.6658, 0.5818], ["C", 0.3333, 0.9993, 0.581], ["C", 0.1679, 0.1666, 0.5816], ["C", 0.3323, 0.4982, 0.5808], ["C", 0.4993, 0.8324, 0.5823], ["C", 0.4996, 0.3323, 0.5821], ["C", 0.6646, 0.6639, 0.5815], ["C", 0.8319, 0.9975, 0.5808], ["C", 0.6653, 0.1655, 0.5822], ["C", 0.8318, 0.4992, 0.5809], ["C", 0.9997, 0.8309, 0.5811], ["C", 0.9999, 0.3331, 0.5814], ["Si", 0.1666, 0.6666, 0.5404], ["Si", 0.3335, 0.0001, 0.5403], ["Si", 0.1672, 0.1668, 0.5404], ["Si", 0.3331, 0.4994, 0.5399], ["Si", 0.5, 0.8336, 0.5406], ["Si", 0.4999, 0.333, 0.5405], ["Si", 0.6662, 0.666, 0.5402], ["Si", 0.8327, 0.9994, 0.5402], ["Si", 0.666, 0.1663, 0.5408], ["Si", 0.8328, 0.4996, 0.5401], ["Si", 1.0, 0.8327, 0.5402], ["Si", 1.0, 0.3332, 0.5403], ["C", 0.1667, 0.5, 0.5265], ["C", 0.3333, 0.8333, 0.5265], ["C", 0.1667, 1.0, 0.5265], ["C", 0.3333, 0.3333, 0.5265], ["C", 0.5, 0.6667, 0.5265], ["C", 0.5, 0.1667, 0.5265], ["C", 0.6667, 0.5, 0.5265], ["C", 0.8333, 0.8333, 0.5265], ["C", 0.6667, 1.0, 0.5265], ["C", 0.8333, 0.3333, 0.5265], ["C", 0.0, 0.6667, 0.5265], ["C", 0.0, 0.1667, 0.5265], ["Si", 0.1667, 0.5, 0.4854], ["Si", 0.3333, 0.8333, 0.4854], ["Si", 0.1667, 1.0, 0.4854], ["Si", 0.3333, 0.3333, 0.4854], ["Si", 0.5, 0.6667, 0.4854], ["Si", 0.5, 0.1667, 0.4854], ["Si", 0.6667, 0.5, 0.4854], ["Si", 0.8333, 0.8333, 0.4854], ["Si", 0.6667, 1.0, 0.4854], ["Si", 0.8333, 0.3333, 0.4854], ["Si", 0.0, 0.6667, 0.4854], ["Si", 0.0, 0.1667, 0.4854], ["C", 0.1667, 0.6667, 0.4717], ["C", 0.3333, 0.0, 0.4717], ["C", 0.1667, 0.1667, 0.4717], ["C", 0.3333, 0.5, 0.4717], ["C", 0.5, 0.8333, 0.4717], ["C", 0.5, 0.3333, 0.4717], ["C", 0.6667, 0.6667, 0.4717], ["C", 0.8333, 0.0, 0.4717], ["C", 0.6667, 0.1667, 0.4717], ["C", 0.8333, 0.5, 0.4717], ["C", 0.0, 0.8333, 0.4717], ["C", 0.0, 0.3333, 0.4717], ["Si", 0.1667, 0.6667, 0.4308], ["Si", 0.3333, 0.0, 0.4308], ["Si", 0.1667, 0.1667, 0.4308], ["Si", 0.3333, 0.5, 0.4308], ["Si", 0.5, 0.8333, 0.4308], ["Si", 0.5, 0.3333, 0.4308], ["Si", 0.6667, 0.6667, 0.4308], ["Si", 0.8333, 0.0, 0.4308], ["Si", 0.6667, 0.1667, 0.4308], ["Si", 0.8333, 0.5, 0.4308], ["Si", 0.0, 0.8333, 0.4308], ["Si", 0.0, 0.3333, 0.4308], ["C", 1.0, 0.5, 0.4172], ["C", 0.1667, 0.8333, 0.4172], ["C", 0.0, 0.0, 0.4172], ["C", 0.1667, 0.3333, 0.4172], ["C", 0.3333, 0.6667, 0.4172], ["C", 0.3333, 0.1667, 0.4172], ["C", 0.5, 0.5, 0.4172], ["C", 0.6667, 0.8333, 0.4172], ["C", 0.5, 1.0, 0.4172], ["C", 0.6667, 0.3333, 0.4172], ["C", 0.8333, 0.6667, 0.4172], ["C", 0.8333, 0.1667, 0.4172], ["Si", 1.0, 0.5, 0.3761], ["Si", 0.1667, 0.8333, 0.3761], ["Si", 0.0, 0.0, 0.3761], ["Si", 0.1667, 0.3333, 0.3761], ["Si", 0.3333, 0.6667, 0.3761], ["Si", 0.3333, 0.1667, 0.3761], ["Si", 0.5, 0.5, 0.3761], ["Si", 0.6667, 0.8333, 0.3761], ["Si", 0.5, 1.0, 0.3761], ["Si", 0.6667, 0.3333, 0.3761], ["Si", 0.8333, 0.6667, 0.3761], ["Si", 0.8333, 0.1667, 0.3761], ["C", 0.1667, 0.6667, 0.3624], ["C", 0.3333, 0.0, 0.3624], ["C", 0.1667, 0.1667, 0.3624], ["C", 0.3333, 0.5, 0.3624], ["C", 0.5, 0.8333, 0.3624], ["C", 0.5, 0.3333, 0.3624], ["C", 0.6667, 0.6667, 0.3624], ["C", 0.8333, 0.0, 0.3624], ["C", 0.6667, 0.1667, 0.3624], ["C", 0.8333, 0.5, 0.3624], ["C", 0.0, 0.8333, 0.3624], ["C", 0.0, 0.3333, 0.3624], ["H", 0.1667, 0.6667, 0.3392], ["H", 0.3333, 0.0, 0.3392], ["H", 0.1667, 0.1667, 0.3392], ["H", 0.3333, 0.5, 0.3392], ["H", 0.5, 0.8333, 0.3392], ["H", 0.5, 0.3333, 0.3392], ["H", 0.6667, 0.6667, 0.3392], ["H", 0.8333, 0.0, 0.3392], ["H", 0.6667, 0.1667, 0.3392], ["H", 0.8333, 0.5, 0.3392], ["H", 0.0, 0.8333, 0.3392], ["H", 0.0, 0.3333, 0.3392], ["Si", 0.0026, 0.5021, 0.9998], ["Si", 0.1649, 0.8333, 0.9999], ["Si", 0.9966, 0.0013, 0.9986], ["Si", 0.1731, 0.3303, 0.9971], ["Si", 0.3339, 0.6729, 0.9995], ["Si", 0.3342, 0.1648, 0.0013], ["Si", 0.5009, 0.5005, 0.9998], ["Si", 0.665, 0.8349, 0.0013], ["Si", 0.5023, 0.0025, 0.0018], ["Si", 0.6685, 0.3334, 0.9996], ["Si", 0.8293, 0.6676, 0.9997], ["Si", 0.8337, 0.1664, 0.999], ["C", 0.1667, 0.6678, 0.0138], ["C", 0.3327, 0.9983, 0.0139], ["C", 0.1658, 0.1646, 0.0132], ["C", 0.3334, 0.5022, 0.0117], ["C", 0.4998, 0.8342, 0.0144], ["C", 0.5009, 0.3343, 0.0134], ["C", 0.6647, 0.6674, 0.0141], ["C", 0.8323, 0.0007, 0.0137], ["C", 0.6695, 0.1685, 0.0139], ["C", 0.8353, 0.5026, 0.0129], ["C", 0.9982, 0.8348, 0.0123], ["C", 0.0039, 0.3337, 0.0112], ["Si", 0.1667, 0.6668, 0.0546], ["Si", 0.3328, 0.9993, 0.0548], ["Si", 0.1659, 0.1662, 0.0542], ["Si", 0.3329, 0.5002, 0.0538], ["Si", 0.4998, 0.8331, 0.055], ["Si", 0.5003, 0.3338, 0.0545], ["Si", 0.6661, 0.6666, 0.0548], ["Si", 0.8332, 0.0002, 0.0546], ["Si", 0.6676, 0.167, 0.0546], ["Si", 0.8339, 0.5007, 0.0542], ["Si", 0.9996, 0.8337, 0.0541], ["Si", 0.0011, 0.3332, 0.0536], ["C", 0.1667, 0.5, 0.0682], ["C", 0.3333, 0.8333, 0.0682], ["C", 0.1667, 1.0, 0.0682], ["C", 0.3333, 0.3333, 0.0682], ["C", 0.5, 0.6667, 0.0682], ["C", 0.5, 0.1667, 0.0682], ["C", 0.6667, 0.5, 0.0682], ["C", 0.8333, 0.8333, 0.0682], ["C", 0.6667, 1.0, 0.0682], ["C", 0.8333, 0.3333, 0.0682], ["C", 0.0, 0.6667, 0.0682], ["C", 0.0, 0.1667, 0.0682], ["Si", 0.1667, 0.5, 0.1093], ["Si", 0.3333, 0.8333, 0.1093], ["Si", 0.1667, 1.0, 0.1093], ["Si", 0.3333, 0.3333, 0.1093], ["Si", 0.5, 0.6667, 0.1093], ["Si", 0.5, 0.1667, 0.1093], ["Si", 0.6667, 0.5, 0.1093], ["Si", 0.8333, 0.8333, 0.1093], ["Si", 0.6667, 1.0, 0.1093], ["Si", 0.8333, 0.3333, 0.1093], ["Si", 0.0, 0.6667, 0.1093], ["Si", 0.0, 0.1667, 0.1093], ["C", 0.1667, 0.6667, 0.123], ["C", 0.3333, 0.0, 0.123], ["C", 0.1667, 0.1667, 0.123], ["C", 0.3333, 0.5, 0.123], ["C", 0.5, 0.8333, 0.123], ["C", 0.5, 0.3333, 0.123], ["C", 0.6667, 0.6667, 0.123], ["C", 0.8333, 0.0, 0.123], ["C", 0.6667, 0.1667, 0.123], ["C", 0.8333, 0.5, 0.123], ["C", 0.0, 0.8333, 0.123], ["C", 0.0, 0.3333, 0.123], ["Si", 0.1667, 0.6667, 0.1639], ["Si", 0.3333, 0.0, 0.1639], ["Si", 0.1667, 0.1667, 0.1639], ["Si", 0.3333, 0.5, 0.1639], ["Si", 0.5, 0.8333, 0.1639], ["Si", 0.5, 0.3333, 0.1639], ["Si", 0.6667, 0.6667, 0.1639], ["Si", 0.8333, 0.0, 0.1639], ["Si", 0.6667, 0.1667, 0.1639], ["Si", 0.8333, 0.5, 0.1639], ["Si", 0.0, 0.8333, 0.1639], ["Si", 0.0, 0.3333, 0.1639], ["C", 1.0, 0.5, 0.1775], ["C", 0.1667, 0.8333, 0.1775], ["C", 0.0, 0.0, 0.1775], ["C", 0.1667, 0.3333, 0.1775], ["C", 0.3333, 0.6667, 0.1775], ["C", 0.3333, 0.1667, 0.1775], ["C", 0.5, 0.5, 0.1775], ["C", 0.6667, 0.8333, 0.1775], ["C", 0.5, 1.0, 0.1775], ["C", 0.6667, 0.3333, 0.1775], ["C", 0.8333, 0.6667, 0.1775], ["C", 0.8333, 0.1667, 0.1775], ["Si", 1.0, 0.5, 0.2186], ["Si", 0.1667, 0.8333, 0.2186], ["Si", 0.0, 0.0, 0.2186], ["Si", 0.1667, 0.3333, 0.2186], ["Si", 0.3333, 0.6667, 0.2186], ["Si", 0.3333, 0.1667, 0.2186], ["Si", 0.5, 0.5, 0.2186], ["Si", 0.6667, 0.8333, 0.2186], ["Si", 0.5, 1.0, 0.2186], ["Si", 0.6667, 0.3333, 0.2186], ["Si", 0.8333, 0.6667, 0.2186], ["Si", 0.8333, 0.1667, 0.2186], ["C", 0.1667, 0.6667, 0.2322], ["C", 0.3333, 0.0, 0.2322], ["C", 0.1667, 0.1667, 0.2322], ["C", 0.3333, 0.5, 0.2322], ["C", 0.5, 0.8333, 0.2322], ["C", 0.5, 0.3333, 0.2322], ["C", 0.6667, 0.6667, 0.2322], ["C", 0.8333, 0.0, 0.2322], ["C", 0.6667, 0.1667, 0.2322], ["C", 0.8333, 0.5, 0.2322], ["C", 0.0, 0.8333, 0.2322], ["C", 0.0, 0.3333, 0.2322], ["H", 0.1667, 0.6667, 0.2555], ["H", 0.3333, 0.0, 0.2555], ["H", 0.1667, 0.1667, 0.2555], ["H", 0.3333, 0.5, 0.2555], ["H", 0.5, 0.8333, 0.2555], ["H", 0.5, 0.3333, 0.2555], ["H", 0.6667, 0.6667, 0.2555], ["H", 0.8333, 0.0, 0.2555], ["H", 0.6667, 0.1667, 0.2555], ["H", 0.8333, 0.5, 0.2555], ["H", 0.0, 0.8333, 0.2555], ["H", 0.0, 0.3333, 0.2555], ["O", 0.0481, 0.2031, 0.8303], ["O", 0.4893, 0.1261, 0.6805], ["Dy", 0.7234, 0.389, 0.9218], ["Ta", 0.7114, 0.7114, 0.6592], ["O", 0.7991, 0.3403, 0.6802], ["Ta", 0.0834, 0.1372, 0.8682], ["O", 0.2003, 0.3151, 0.962], ["O", 0.3391, 0.8764, 0.9161], ["O", 0.8628, 0.6241, 0.7745], ["O", 0.3558, 0.4258, 0.9118], ["O", 0.8541, 0.8483, 0.6789], ["Ta", 0.5018, 0.6732, 0.7239], ["O", 0.8718, 0.115, 0.6862], ["O", 0.8395, 0.1619, 0.6298], ["O", 0.8106, 0.8419, 0.9182], ["O", 0.9649, 0.6351, 0.9157], ["O", 0.668, 0.8167, 0.6307], ["O", 0.65, 0.8556, 0.7125], ["O", 0.001, 0.9953, 0.6287], ["Ta", 0.5521, 0.1769, 0.7303], ["O", 0.1108, 0.7978, 0.8679], ["O", 0.1069, 0.5618, 0.8246], ["O", 0.8004, 0.3399, 0.8138], ["O", 0.5156, 0.1574, 0.8478], ["O", 0.8389, 0.1571, 0.9633], ["Dy", 0.3685, 0.1289, 0.8051], ["O", 0.1817, 0.8468, 0.6303], ["Ta", 0.2712, 0.2723, 0.7297], ["Ta", 0.5549, 0.5465, 0.8288], ["Ta", 0.2116, 0.7484, 0.8424], ["O", 0.4773, 0.2522, 0.9147], ["O", 0.3366, 0.1596, 0.966], ["O", 0.3296, 0.6424, 0.6304], ["Dy", 0.8789, 0.7297, 0.8818], ["O", 0.0196, 0.5178, 0.9636], ["O", 0.6175, 0.6698, 0.7537], ["O", 0.9571, 0.911, 0.7982], ["Ta", 0.3056, 0.9752, 0.6603], ["Ta", 0.8135, 0.0451, 0.7237], ["O", 0.0684, 0.5753, 0.7402], ["O", 0.1758, 0.341, 0.631], ["O", 0.8528, 0.1707, 0.7559], ["Ta", 0.3405, 0.5626, 0.8891], ["O", 0.5049, 0.5943, 0.864], ["Dy", 0.9, 0.4199, 0.7692], ["Dy", 0.3596, 0.0699, 0.8848], ["O", 0.2885, 0.8411, 0.6889], ["O", 0.8238, 0.659, 0.6305], ["Ta", 0.1254, 0.6703, 0.9371], ["O", 0.4872, 0.9962, 0.6321], ["Ta", 0.6882, 0.3431, 0.8429], ["O", 0.9517, 0.9498, 0.8648], ["O", 0.772, 0.3452, 0.8781], ["O", 0.2009, 0.5227, 0.6846], ["Ta", 0.8112, 0.7618, 0.7763], ["Ta", 0.6561, 0.6674, 0.9387], ["Ta", 0.8602, 0.5055, 0.66], ["O", 0.4575, 0.0953, 0.7643], ["Ta", 0.1749, 0.6547, 0.7076], ["O", 0.2007, 0.581, 0.912], ["Dy", 0.012, 0.1198, 0.7782], ["O", 0.3366, 0.7029, 0.9638], ["O", 0.7273, 0.5491, 0.849], ["O", 0.8648, 0.9246, 0.7483], ["O", 0.9828, 0.5016, 0.6299], ["O", 0.6563, 0.8337, 0.9648], ["O", 0.8021, 0.6685, 0.9644], ["O", 0.3447, 0.4653, 0.734], ["O", 0.3608, 0.7225, 0.7304], ["O", 0.672, 0.3446, 0.6317], ["O", 0.2889, 0.3282, 0.68], ["Dy", 0.4942, 0.3242, 0.6654], ["O", 0.6776, 0.3331, 0.9651], ["O", 0.707, 0.3392, 0.7431], ["O", 0.3467, 0.7267, 0.8635], ["O", 0.069, 0.1662, 0.7244], ["O", 0.0812, 0.3626, 0.7852], ["O", 0.4407, 0.2689, 0.7171], ["O", 0.5074, 0.998, 0.9665], ["O", 0.2991, 0.9037, 0.8184], ["O", 0.5057, 0.6214, 0.6811], ["O", 0.1967, 0.4031, 0.8657], ["O", 0.1558, 0.8202, 0.9642], ["O", 0.5032, 0.7036, 0.9185], ["Ta", 0.4855, 0.8674, 0.9369], ["Ta", 0.3164, 0.4969, 0.6565], ["O", 0.0103, 0.6328, 0.6846], ["O", 0.6813, 0.5628, 0.9095], ["O", 0.1955, 0.034, 0.68], ["O", 0.6666, 0.9986, 0.9197], ["Ta", 0.1606, 0.4135, 0.8216], ["Dy", 0.6868, 0.1182, 0.6636], ["Dy", 0.0595, 0.1234, 0.6651], ["O", 0.2508, 0.2007, 0.7689], ["O", 0.53, 0.3631, 0.8166], ["O", 0.4838, 0.4937, 0.6318], ["O", 0.5101, 0.5076, 0.9635], ["Ta", 0.8573, 0.0349, 0.9341], ["O", 0.9727, 0.1513, 0.9042], ["O", 0.6997, 0.5331, 0.6759], ["O", 0.9786, 0.0073, 0.963], ["Ta", 0.3131, 0.2613, 0.9346], ["O", 0.3561, 0.4861, 0.8138], ["O", 0.2459, 0.1334, 0.852], ["O", 0.6488, 0.0804, 0.7159], ["O", 0.3451, 0.1606, 0.6315], ["O", 0.1949, 0.1212, 0.9071], ["O", 0.6723, 0.7124, 0.8087]]}, "definitions": "The barrier for holes is the channel's valence edge less the insulator's, and that for electrons is the insulator's conduction edge less the channel's. By our own rule, the glass's valence edge passes over one filled level for every 20 anions, which in oxides usually puts it 0.2 to 0.7 eV under the highest, and with nitrogen can put it further. Its conduction edge passes over up to as many empty levels that are spread over fewer than ten atoms.", "run_times": ["r²SCAN and HSE06 on the channel's crystal in our DFT code (8 atoms): 8 s on 16 vCPUs (Intel Xeon).", "melt, quench and vibrations of the glass with PET-MAD, 6 runs (96 atoms): 2,187 to 2,338 s each on 4 vCPUs (AMD EPYC).", "r²SCAN relaxation of the glass in our DFT code, 6 runs (96 atoms): 128 to 1,449 s each on 16 vCPUs (AMD EPYC, Intel Xeon).", "levels of the glass in our DFT code, once with HSE06 and twice with dielectric-dependent PBE0, 6 runs (96 atoms): 197 to 603 s each on 16 vCPUs (AMD EPYC, Intel Xeon).", "melt and quench of the insulator on the channel with PET-MAD, 10 runs (276 atoms): 785 to 4,200 s each on 16 vCPUs (AMD EPYC, Intel Xeon).", "r²SCAN relaxation of the stack in our DFT code, 10 runs (372 atoms): 225 to 740 s each on 16 vCPUs (Intel Xeon)."]}